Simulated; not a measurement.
{"formula": "C30H28F4N12O6", "space_group": "P-1", "property": "band gap", "method": {"name": "HSE06, without phonons or spin–orbit coupling, but for the values that name the coupling", "program": "dft", "known_error": ""}, "notes": ["Coordinates of k are in the reciprocal axes of the conventional cell."], "structure": {"cell": {"a": 8.339, "b": 9.754, "c": 10.403, "alpha": 76.1, "beta": 86.17, "gamma": 75.84}, "sites": [["C", "2i", 0.0068, 0.1316, 0.1236], ["C", "2i", 0.0429, 0.6502, 0.6298], ["C", "2i", 0.0804, 0.5467, 0.7482], ["C", "2i", 0.1187, 0.193, 0.8932], ["C", "2i", 0.1226, 0.6184, 0.5161], ["C", "2i", 0.1916, 0.9429, 0.197], ["C", "2i", 0.1942, 0.4135, 0.755], ["C", "2i", 0.2258, 0.303, 0.8876], ["C", "2i", 0.2374, 0.4896, 0.5164], ["C", "2i", 0.2679, 0.3891, 0.636], ["C", "2i", 0.3033, 0.9776, 0.6008], ["C", "2i", 0.3303, 0.5458, 0.1552], ["C", "2i", 0.4022, 0.6817, 0.9833], ["C", "2i", 0.4072, 0.2174, 0.9109], ["C", "2i", 0.4207, 0.005, 0.4896], ["H", "2i", 0.0449, 0.2465, 0.3751], ["H", "2i", -0.0074, 0.2531, 0.866], ["H", "2i", 0.0194, 0.5692, 0.8387], ["H", "2i", 0.0987, 0.7771, 0.8894], ["H", "2i", 0.0703, 0.9887, 0.6359], ["H", "2i", 0.1667, 0.122, 0.8258], ["H", "2i", 0.217, 0.4563, 0.9838], ["H", "2i", 0.2617, 0.8472, 0.2631], ["H", "2i", 0.2692, 0.4688, 0.2189], ["H", "2i", 0.3024, 0.4673, 0.4276], ["H", "2i", 0.3729, 0.035, 0.3897], ["H", "2i", 0.4149, 0.1436, 0.0083], ["H", "2i", 0.4143, 0.7455, 0.8842], ["H", "2i", 0.4499, 0.153, 0.8379], ["O", "2i", 0.151, 0.0029, 0.558], ["O", "2i", 0.1708, 0.3701, 0.9933], ["O", "2i", 0.3432, 0.9375, 0.7174], ["N", "2i", 0.0525, 0.0313, 0.2338], ["N", "2i", 0.1125, 0.1035, 0.0255], ["N", "2i", 0.2327, 0.9825, 0.0712], ["N", "2i", 0.305, 0.5899, 0.0225], ["N", "2i", 0.4354, 0.6044, 0.1998], ["N", "2i", 0.4808, 0.6909, 0.0878], ["F", "2i", 0.0861, 0.7151, 0.3994], ["F", "2i", 0.3747, 0.2614, 0.6331]], "relaxed_in": "r²SCAN+rVV10", "starting_structure": "a measured one from the Crystallography Open Database"}, "values": {"band_gap_eV": 3.93, "gap_type": "indirect", "valence_top_at": "zone-boundary point k = (0, 0.5, 0.5)", "conduction_bottom_at": "zone-boundary point k = (0.5, 0, 0)", "least_direct_gap_eV": 3.96, "least_direct_gap_at": "zone-boundary point k = (0, 0.5, 0.5)", "band_gap_with_spin_orbit_eV": 3.93}, "ground_state": {"method": "r²SCAN+rVV10", "program": "dft", "energy_above_hull_meV_per_atom": 298, "band_gap_eV": 3.01, "magnetic_order": "none"}, "notes_on_the_results": {"notes": ["Spin–orbit coupling doesn't change the gap in r²SCAN on this structure, and so is taken not to change HSE06's."]}, "run_times": {"this_property": ["HSE06 single point with band energies (80 atoms, 8 k-points, bands at 4 k-points): 22 s on 32 vCPUs (AMD EPYC).", "r²SCAN single point, 2 runs (80 atoms): 7 s (12 k-points) and 29 s (60 k-points) on 16 vCPUs (Intel Xeon).", "r²SCAN single point with band energies, 2 runs (80 atoms, 12 k-points): 15 s (bands at 45 k-points) and 90 s (bands at 96 k-points) on 16 vCPUs.", "r²SCAN+SOC single point with band energies (80 atoms, 12 k-points, with a search for the band edges over many further k-points): 2.2 min on 16 vCPUs (Intel Xeon).", "Together these used 85 vCPU-minutes.", "Of these, the runs added for a study of the band edges with spin–orbit coupling (methods run: r²SCAN, r²SCAN+SOC) used 73 vCPU-minutes.", "A calculation may also rest on runs that weren't added for it."]}}